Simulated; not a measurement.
{"formula": "GaAl3Sb4", "space_group": "P-43m", "property": "point defect", "of": {"defect": "Mg on Ga's site"}, "method": {"name": "r²SCAN+rVV10 supercell at one k-point, searched from several starting structures in PBEsol, corrected for its size, and set against HSE06's band edges", "program": "VASP 6.6.1, with our DFT code for the band edges and the permittivity, and pydefect 0.10.1 for the correction", "known_error": "Twenty-four acceptors' levels were 0.26 eV from measured ones on average, and mostly too deep; formation energies were 0.5 eV off for Schottky and Frenkel pairs, nearly all in halides, and a like calculation of neutral oxygen vacancies was 0.8 eV off."}, "notes": ["Charges from +1 to −1 were calculated, in a supercell of 48 atoms whose images lie 10.6 Å apart. There, at one mean-value k-point, away from Γ, VASP relaxed six defect structures with PBEsol, and then, with r²SCAN+rVV10, the best at each charge that the defect held. A relaxation stops, often at its first step in the second functional, once it is predicted to gain under 4 meV more in the first or 8 meV in the second, and that gain is counted. One that runs out of steps may have up to 50 meV left. The size correction (after Kumagai and Oba) uses a static permittivity of 12.5.", "Only the nearest neighbours are listed, so longer bonds may be left out.", "The remaining notes are on the crystal's structure and ground state.", "Without spin–orbit coupling, a narrow gap in r²SCAN+rVV10 of a compound of Sb, Te, Hg or Tl can be too wide as well as too narrow.", "With spin–orbit coupling a gap in r²SCAN+rVV10 is usually too narrow, so it needn't be nearer the real one than the gap without."], "values": {"host_band_gap_eV": 1.12, "stable_charges": [0, -1], "transition_levels": [{"charges": "0/-1", "above_valence_band_eV": 0.04, "below_conduction_band_eV": 1.08, "kind": "shallow acceptor"}], "formation_energy_with_fermi_level_at_valence_band_top_eV": {"0": 0.9, "-1": 0.94}, "formation_energy_with_fermi_level_in_mid_gap_eV": 0.38, "growth_for_these_energies": {"favours_the_defect": "most", "chemical_potentials_from_elements_at_0_K_eV": {"Mg": -0.82, "Ga": -0.41}, "in_equilibrium_with": ["elemental Sb", "solid AlSb from the Materials Project", "solid Mg₃Sb₂ from the Materials Project"]}}, "structure": {"cell": {"a": 6.146}, "sites": [["Ga", "1a", 0, 0, 0], ["Al", "3c", 0, 0.5, 0.5], ["Sb", "4e", 0.2494, 0.2494, 0.2494]], "relaxed_in": "r²SCAN+rVV10", "starting_structure": "an ordered model of a disordered alloy, made by putting other elements into a structure from the Materials Project or the Crystallography Open Database and relaxing it with the learned potential PET-OMat"}, "ground_state": {"method": "r²SCAN+rVV10", "program": "our DFT code", "energy_above_hull_meV_per_atom": 2, "magnetic_order": "none"}, "notes_on_the_results": {"notes": ["Aligned by the mean electrostatic potential, HSE06's valence-band top lies 0.19 eV below r²SCAN+rVV10's, and its conduction-band bottom 0.18 eV above r²SCAN+rVV10's, whose gap is 0.75 eV with the supercell's settings. These values leave out spin–orbit coupling, which narrows the ground state's gap by 0.21 eV. Unless it is said below, a deep level stays put while those edges move, so its depth changes by that edge's shift.", "The level (0/−1) is shallow: no deeper state of its hole was found by a search that began in PBEsol, and a hydrogen-like model with a calculated band mass of 0.48 free-electron masses binds it by roughly 0.042 eV.", "At a charge of −1, it has 4 Sb at 2.75 Å, where Ga had 4 Sb at 2.65 Å.", "These energies put the crystal 2 meV per atom above its competing phases of other formulas, which is within the functional's error, so it is taken as level with them, which narrows the chemical potentials' range or fixes them.", "With the Fermi level less than 0.18 eV below the conduction-band bottom its energy is below zero, so it would form until it had pushed the Fermi level back."]}, "run_times": {"this_property": ["Our DFT code, r²SCAN single point, 2 runs (8 atoms): 5 s (54 k-points) and 8 s (256 k-points) on 4 vCPUs (AMD EPYC).", "Our DFT code, r²SCAN single point with band energies, 3 runs (8 atoms, 5×5×5 k-mesh): from 6 s (bands at 4 k-points) to 11 s (bands at 36 k-points) on 4 vCPUs (AMD EPYC), summing to 23 s.", "Our DFT code, HSE06 single point (8 atoms, 54 k-points): 17 s on 16 vCPUs (AMD EPYC).", "Our DFT code, r²SCAN DFPT Γ-point phonons, permittivity and Born charges with their ground state (8 atoms, 5×5×5 k-mesh, 7×7×7 k-mesh for the density and further k-points of its own for the field's response): 27 s on 16 vCPUs (AMD EPYC).", "pydefect, finite-size charge corrections, 5 runs: 2 to 3 s each on 4 vCPUs (AMD EPYC), summing to 12 s.", "Its runs, timed or not, include those on the perfect crystal, and any on an element, but not those behind its hull of competing phases."]}}